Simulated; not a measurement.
{"fragment": "SiCH3", "formula": "SiCH3", "face": "W(110)", "about": "Part of a network of reactions for the thermal atomic layer deposition of W on itself. The slab was cut from the crystal at rev-vdW-DF2's lattice (a = 3.172 Å), and is 6.7 Å thick, with its lowest 50% of atoms held. In rev-vdW-DF2's tests of this slab with Cl, CO and an adatom, a finer k-mesh than the energies' moved an energy of adsorption by up to 0.04 eV (2.1%), a wider cell (where the site was the same) by 0.010 eV (0.5%), and more held layers by 0.02 eV (0.8%), where the percentages are of those energies' mean size.", "method": "Plane-wave PAW DFT. rev-vdW-DF2 made the structures and vibrations, from starts that learned potentials proposed, and r²SCAN+rVV10, optB88-vdW and RPBE are single points on those structures. optB88-vdW is close kin to rev-vdW-DF2, so their agreement shows little, and RPBE has no dispersion, so it binds large fragments too weakly. A star marks what is adsorbed. Each fragment is alone in its cell on a clean face, where a film that grows is crowded and rough. Energies are electronic, with no zero-point energy unless they say so. The slab is W64, with its lowest 32 atoms held, in a cell of 1.14 nm² by 25 Å, with a dipole correction. Its k-mesh is 3×3 for structures and 3×3 for energies, which are extrapolated from a Gaussian smearing of 0.2 eV. Each energy had a search for lower electronic states. rev-vdW-DF2's also tested for a magnet, and the other methods have spin only where it found one. Free molecules and solids were relaxed in rev-vdW-DF2 too, in cells and meshes of their own, and each method has one cutoff for them and the slab. Atoms count as bonded within 1.22 times the sum of their covalent radii plus 0.1 Å, and hollows of different stacking aren't told apart. Wavenumbers are with the slab held still, so by the reduced mass the stretch of a bond to one of its atoms is too low, by up to about half where that atom is much the lighter.", "search": "The learned potential PET-MAD relaxed 40 starts, which were made by docking it at random sites. It then tried 16 changes to the lowest. Another learned potential relaxed 96 more starts. DFT relaxed 1 of the proposed structures.", "known_errors": ["Against 9 binding energies of H, O and small molecules on Ru, Rh and Ir, derived from measurements, the mean absolute error was 0.33 eV (29% of the mean size) in rev-vdW-DF2, 0.49 (43%) in r²SCAN+rVV10, 0.33 (29%) in optB88-vdW and 0.29 (25%) in RPBE. In rev-vdW-DF2, all of them were too strong. RPBE's error is mostly that of NH₃ and two alkanes, which it binds too weakly or not at all. In rev-vdW-DF2, 7 differences between them of over 0.2 eV (0.61 on average) were 25% off, and 100% had the right sign. So rev-vdW-DF2 missed our pass mark (0.2 eV and 25%, with differences under 50% off and 85% right in sign). Trends between faces are barely tested. No measured case had a halogen, a precursor or a large ligand, or was on Mo or a compound.", "A random 75 early fragments were searched again, about three times as hard and from another seed. In rev-vdW-DF2 that found a state over 0.1 eV lower (3% of a mean formation energy) in 6 of them, by at most 0.8 eV. The larger ones among them had had about 50 to 65 starts on PET-MAD, where later ones have 112."], "formation_energy_eV": {"reaction": "CH4(g) + SiH4(g) → SiCH3* + 2.5 H2(g)", "rev-vdW-DF2": -1.55, "r²SCAN+rVV10": -1.75, "optB88-vdW": -1.42, "RPBE": -1.12, "range": "0.63 eV, 43% of their mean size (0.33 eV without RPBE)", "signs": "agree"}, "in_rev-vdW-DF2": {"bonded": "Si to 4 W", "bonds_to_the_slab_Å": {"Si5–W(s)": [2.47, 2.47, 2.81, 2.81]}, "own_bonds_Å": {"C1–H2": 1.1, "C1–H3": 1.1, "C1–H4": 1.1, "C1–Si5": 1.88}, "bader_charge_e": -0.19, "bader_charges_e": {"C1": -0.71, "H2": 0.03, "H3": 0.03, "H4": 0.03, "Si5": 0.42}, "work_function_eV": {"clean": 5.02, "with_it": 4.69}, "d_band_centre_of_the_bonded_atoms_when_clean_eV": 0.0, "largest_move_of_a_slab_atom_Å": 0.09, "wavenumbers_cm-1": "29 81 92 155 251 282 698 731 738 1210 1392 1395 2941 3027 3032", "structure_Å": "C1 0.00 0.00 3.71; H2 -0.32 -0.98 4.08; H3 -0.69 0.77 4.07; H4 1.01 0.22 4.08; Si5 0.00 0.00 1.82; W(s) 0.97 1.37 0.00; W(s) 1.81 -1.28 0.08; W(s) -1.80 1.27 0.08; W(s) -0.97 -1.37 0.00"}, "run_times": ["a search for a fragment's poses with the learned potential PET-MAD (69 atoms): 109 s on 16 vCPUs (Intel Xeon).", "relaxations with a learned potential, and not DFT (69 atoms): 7 s on one shared H100.", "rev-vdW-DF2 relaxation of a slab, 2 runs (64 to 69 atoms): 78 to 478 s each on 16 vCPUs (Intel Xeon).", "rev-vdW-DF2 single point on a slab, with a search for lower electronic states, 3 runs (64 to 69 atoms): 122 to 322 s each on 16 vCPUs (AMD EPYC, Intel Xeon).", "r²SCAN+rVV10 single point on a slab, with a search for lower electronic states, 2 runs (64 to 69 atoms): 151 to 185 s each on 16 vCPUs (AMD EPYC).", "optB88-vdW single point on a slab, with a search for lower electronic states, 2 runs (64 to 69 atoms): 45 to 81 s each on 16 vCPUs (AMD EPYC, Intel Xeon).", "RPBE single point on a slab, with a search for lower electronic states, 2 runs (64 to 69 atoms): 29 to 72 s each on 16 vCPUs (AMD EPYC).", "rev-vdW-DF2 force constants of an adsorbate by finite differences in the DFT code (69 atoms): 1,844 s on 16 vCPUs (Intel Xeon)."]}